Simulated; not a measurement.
{"formula": "ZrPdGa2", "space_group": "P4/mmm", "property": "plasma frequency and Fermi velocity", "method": {"name": "r²SCAN", "program": "The DFT code and BoltzTraP2 26.3.1", "known_error": "In our tests on 28 metals, its plasma frequencies missed the measured ones by 13% in the median and were mostly too high, most of all in the magnets Fe and FeSn, at 1.7 and 2.6 times the measured."}, "notes": ["BoltzTraP2 interpolated the bands from 280 irreducible k-points. The sums over the Fermi surface are at 300 K, without spin–orbit coupling. The plasma frequency is Drude's, unscreened. All electrons are taken to have one mean free path λ, which isn't calculated. Correlations that make electrons heavier are left out."], "caution": "The crystal's structure or ground state is in some doubt; see the notes after the results.", "values": {"plasma_frequency_eV": 5.55, "rms_fermi_velocity_1e5_m_per_s": 6.52, "resistivity_times_mean_free_path_1e-16_ohm_m2": 10.8, "lowest_plasma_frequency_eV": 5.09, "highest_plasma_frequency_eV": 5.76, "resistivity_times_mean_free_path_along_best_axis_1e-16_ohm_m2": 10.2, "resistivity_times_mean_free_path_along_worst_axis_1e-16_ohm_m2": 12.2}, "structure": {"cell": {"a": 4.075, "c": 4.03}, "sites": [["Zr", "1a", 0, 0, 0], ["Pd", "1c", 0.5, 0.5, 0], ["Ga", "2e", 0, 0.5, 0.5]], "relaxed_in": "r²SCAN", "starting_structure": "a calculated one from the Alexandria database"}, "ground_state": {"method": "r²SCAN", "program": "dft", "energy_above_hull_meV_per_atom": 99, "magnetic_order": "none"}, "notes_on_the_results": {"notes": ["The plasma frequency is 5.76 eV in the ab plane and 5.09 along c, with a root mean square of 5.55. On their own k-mesh, these sums have 0.46 states per eV and atom at the Fermi level.", "The resistivity times λ is 10.2 × 10⁻¹⁶ Ω m² in the ab plane and 12.2 along c, with a harmonic mean of 10.8.", "The remaining notes are on the crystal's structure and ground state.", "The crystal lies 99 meV per atom above another structure of this formula, one from Alexandria in space group Pnma."]}, "run_times": {"this_property": ["r²SCAN single point with band energies, 3 runs (4 atoms, 640 k-points): from 11 s (bands at 115 k-points) to 17 s (bands at 320 k-points) on 4 vCPUs (Intel Xeon), summing to 42 s.", "BoltzTraP2, band interpolation and Boltzmann transport, 2 runs (4 atoms): 9 s (3 bands, 115 irreducible k-points) and 11 s (4 bands, 280 irreducible k-points) on 4 vCPUs (AMD EPYC).", "Together these used 4.1 vCPU-minutes."]}}